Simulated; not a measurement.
{"step": "CCHCCCHCHCC* → CCCHCHCC* + CHC*", "face": "Rh(100)", "about": "Part of a network of reactions for the thermal atomic layer deposition of Rh on itself. The slab was cut from the crystal at rev-vdW-DF2's lattice (a = 3.811 Å), and is 7.6 Å thick, with its lowest 60% of atoms held. In rev-vdW-DF2 its surface energy is 14% above that of the lowest face that was tried, (111). In rev-vdW-DF2's tests of this slab with Cl, CO and an adatom, a finer k-mesh than the energies' moved an energy of adsorption by up to 0.01 eV (0.6%), a wider cell (where the site was the same) by 0.007 eV (0.4%), and more held layers by 0.02 eV (1.1%), where the percentages are of those energies' mean size.", "method": "Plane-wave PAW DFT in our DFT code. rev-vdW-DF2 made the structures and vibrations, from starts that learned potentials proposed, and r²SCAN+rVV10, optB88-vdW and RPBE are single points on those structures. optB88-vdW is close kin to rev-vdW-DF2, so their agreement shows little, and RPBE has no dispersion, so it binds large fragments too weakly. A star marks what is adsorbed. Each fragment is alone in its cell on a clean face, where a film that grows is crowded and rough. Energies are electronic, with no zero-point energy unless they say so. The slab is Rh80, with its lowest 48 atoms held, in a cell of 1.16 nm² by 25 Å, with a dipole correction. Its k-mesh is 2×2 shifted for structures and 3×3 for energies, which are extrapolated from a Gaussian smearing of 0.2 eV. Each energy had a search for lower electronic states. rev-vdW-DF2's also tested for a magnet, and the other methods have spin only where it found one. Wavenumbers are with the slab held still, so by the reduced mass the stretch of a bond to one of its atoms is too low, by up to about half where that atom is much the lighter. Reactants and products are each at their lowest found, and apart, from runs that aren't among those timed here. Atoms count as bonded within 1.22 times the sum of their covalent radii plus 0.1 Å, and hollows of different stacking aren't told apart.", "search": "The learned potential PET-MAD began 18 scans and 40 guesses with the bonds half made, and refined the lowest, which it also tried at 24 other places. Another learned potential climbed from 32 copies of the lowest tops. DFT tried 2 of the lowest paths, and a lower one may exist. Moves between sites and conformers are taken to be faster than the step. One calculator jumped between all these structures, which is the likely cause of any warning on its trajectory's energy.", "known_errors": ["Against 15 barriers of small molecules on Ru, Rh, Ir and NiAl, derived from measurements (three are those of functionals that match molecular beams, one of them RPBE), the mean absolute error was 0.41 eV (46% of the mean size) in rev-vdW-DF2, 0.50 (55%) in r²SCAN+rVV10, 0.35 (39%) in optB88-vdW and 0.16 (18%) in RPBE. On average rev-vdW-DF2 put the 7 from the gas 0.56 eV (77%) too low, the 5 splittings on the surface 0.29 eV (31%) too low and the 3 recombinations 0.28 eV (22%) too high. In rev-vdW-DF2, 29 differences between them of over 0.2 eV (0.87 on average) were 58% off, and 86% had the right sign. So rev-vdW-DF2 missed our pass mark (0.2 eV and 25%, with differences under 50% off and 85% right in sign). RPBE met it. Trends between faces are barely tested. No measured case had a halogen, a precursor or a large ligand, or was on Mo or a silicide.", "A random 162 steps were searched again on PET-MAD alone, about three times as hard and from another seed. In rev-vdW-DF2 its top was over 0.1 eV lower (about 14% of a typical barrier) in 24, and that much higher in 11. Only 10 of the lower ones were converged saddles that lead to the products, and those were at most 0.5 eV lower.", "As a test of the program alone, VASP made r²SCAN+rVV10 single points on the same structures for 1099 steps of smaller fragments without spin. Its barriers differed from our DFT code's by a mean 0.004 eV (0.6% of their mean size), and by at most 0.03."], "outcome": "The top is a saddle that was converged on DFT's forces, with a negative curvature along its mode. DFT relaxations from its two sides gave the structures before and after it. Those could stop at 0.05 eV/Å, so either may be a shelf and no true minimum.", "top_above_the_reactants_eV": {"rev-vdW-DF2": 1.05, "r²SCAN+rVV10": 1.02, "optB88-vdW": 1.09, "RPBE": 1.05, "range": "0.07 eV, 7% of their mean size (0.07 eV without RPBE)"}, "reaction_energy_eV": {"rev-vdW-DF2": -0.42, "r²SCAN+rVV10": -0.63, "optB88-vdW": -0.35, "RPBE": -0.27, "range": "0.36 eV, 86% of their mean size (0.28 eV without RPBE)", "signs": "agree"}, "rates": {"about": "By transition-state theory, at kT/h over the highest in free energy of the top and the two sides, with no tunnelling, diffusion or count of equivalent paths. Where two fragments meet, a constant is per site, and is to be multiplied by both coverages. The adsorbate's atoms vibrate harmonically on a rigid slab, with imaginary modes and those under 50 cm⁻¹ raised to that, which understates the entropy of what is loosely bound.", "°C": [200, 300, 400], "forward": {"rev-vdW-DF2_zero_point_change_to_the_top_eV": -0.08, "rev-vdW-DF2_prefactor_over_the_top_at_300_°C_per_s": "1.6e+13", "log10_rate_constant_per_s": {"rev-vdW-DF2": [2.8, 4.7, 6.0], "r²SCAN+rVV10": [3.0, 4.9, 6.2], "optB88-vdW": [2.3, 4.3, 5.7], "RPBE": [2.8, 4.7, 6.0], "range": [0.7, 0.6, 0.5], "range_without_RPBE": [0.7, 0.6, 0.5]}}, "backward": {"rev-vdW-DF2_zero_point_change_to_the_top_eV": -0.01, "rev-vdW-DF2_prefactor_over_the_top_at_300_°C_per_s": "1.4e+13", "log10_rate_constant_per_s": {"rev-vdW-DF2": [-2.3, 0.4, 2.3], "r²SCAN+rVV10": [-4.4, -1.3, 0.9], "optB88-vdW": [-2.1, 0.6, 2.5], "RPBE": [-0.7, 1.7, 3.4], "range": [3.7, 3.0, 2.5], "range_without_RPBE": [2.3, 1.9, 1.6]}}}, "in_rev-vdW-DF2": {"apart": {"CCHCCCHCHCC*": "C to 4 Rh (×2); C to 2 Rh (×3); C to 1 Rh", "CHC*": "C to 4 Rh; C to 2 Rh", "CCCHCHCC*": "C to 4 Rh (×2); C to 2 Rh (×2); C to 1 Rh (×2)"}, "along_the_path": {"before": {"eV_against_the_top_on_the_structures_mesh": -1.01, "parting_C8–C9_Å": 1.43, "bonded": "C to 4 Rh (×2); C to 2 Rh (×3); C to 1 Rh"}, "top": {"eV_against_the_top_on_the_structures_mesh": 0.0, "parting_C8–C9_Å": 1.93, "bonded": "C to 4 Rh (×3); C to 2 Rh (×3)"}, "after": {"eV_against_the_top_on_the_structures_mesh": -0.09, "parting_C8–C9_Å": 2.28, "bonded": "C to 4 Rh (×2); C to 2 Rh (×4)"}}, "at_the_top": {"bonds_to_the_slab_Å": {"C1–Rh(s)": [1.95, 2.01, 2.37, 2.41], "C2–Rh(s)": [2.07, 2.11], "C7–Rh(s)": [2.07, 2.09], "C8–Rh(s)": [2.0, 2.08, 2.17, 2.26], "C9–Rh(s)": [2.16, 2.17], "C11–Rh(s)": [1.98, 1.98, 2.35, 2.35]}, "own_bonds_Å": {"C1–C2": 1.37, "C2–C3": 1.43, "C3–C5": 1.37, "C5–C7": 1.43, "C7–C8": 1.37, "C8–C9": 1.93, "C9–C11": 1.37}, "bader_charge_e": -1.17, "bader_charges_e": {"C1": -0.28, "C2": -0.23, "C3": 0.04, "C5": 0.04, "C7": -0.21, "C8": -0.27, "C9": -0.2, "C11": -0.29}, "work_function_eV": {"clean": 5.37, "with_it": 4.62}, "d_band_centre_of_the_bonded_atoms_when_clean_eV": -1.69, "largest_move_of_a_slab_atom_Å": 0.25, "wavenumbers_cm-1": "278i 134 165 225 235 247 311 346 365 385 391 405 413 424 440 534 552 650 714 719 872 892 947 960 1095 1285 1293 1451 1475 1514 3074 3092 3110", "structure_Å": "C1 0.00 0.00 1.09; C2 -1.25 0.03 1.66; C3 -1.99 0.10 2.89; H4 -1.73 -0.54 3.74; C5 -3.01 1.01 2.90; H6 -3.68 1.17 3.74; C7 -3.16 1.73 1.67; C8 -3.21 2.93 1.01; C9 -3.09 4.70 1.77; H10 -3.08 4.49 2.84; C11 -3.08 5.87 1.06; Rh(s) -1.73 1.43 0.21; Rh(s) -1.72 -1.27 0.07; Rh(s) 0.98 1.44 0.09; Rh(s) 1.05 -1.29 0.07; Rh(s) -4.48 1.43 0.08; Rh(s) -4.52 4.21 0.21; Rh(s) -1.73 4.15 0.19; Rh(s) -4.44 6.91 0.07; Rh(s) -1.70 6.88 0.06"}}, "run_times": ["a search for a fragment's poses with the learned potential PET-MAD (91 atoms): 911 s on 16 vCPUs (AMD EPYC).", "a search for a step's saddles with the learned potential PET-MAD (91 atoms): 892 s on 16 vCPUs (AMD EPYC).", "rev-vdW-DF2 search for a saddle and its ends in our DFT code, with the learned potential PET-MAD choosing the steps (91 atoms): 2,262 s on 16 vCPUs (Intel Xeon).", "rev-vdW-DF2 relaxation of a slab in our DFT code (80 atoms): 67 s on 16 vCPUs (Intel Xeon).", "rev-vdW-DF2 single point on a slab in our DFT code, with a search for lower electronic states, 3 runs (80 to 91 atoms): 36 to 509 s each on 16 vCPUs (AMD EPYC).", "r²SCAN+rVV10 single point on a slab in our DFT code, with a search for lower electronic states, 2 runs (80 to 91 atoms): 157 to 707 s each on 16 vCPUs (AMD EPYC, Intel Xeon).", "optB88-vdW single point on a slab in our DFT code, with a search for lower electronic states, 2 runs (80 to 91 atoms): 126 to 129 s each on 16 vCPUs (Intel Xeon).", "RPBE single point on a slab in our DFT code, with a search for lower electronic states, 2 runs (80 to 91 atoms): 73 to 153 s each on 16 vCPUs (Intel Xeon).", "searches for saddles and their ends with a learned potential, and not DFT (91 atoms): 13 s on one shared H100.", "rev-vdW-DF2 force constants of an adsorbate by finite differences in our DFT code, 2 runs (91 atoms): 952 to 1,483 s each on 16 vCPUs (Intel Xeon)."]}